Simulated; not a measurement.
{"formula": "MgPd3Sn3", "space_group": "R-3", "property": "Bader charges", "method": {"name": "r²SCAN, with Bader's analysis of the density", "program": "our DFT code", "known_error": "In our tests on over 100 crystals, our DFT code's and VASP's mean charges of an element differed by 0.01 e in the median, and by about 0.3 e at most, in perchlorates, where our DFT code's match a calculation with all the electrons."}, "notes": ["A Bader charge is not an oxidation state: in a salt it's usually smaller, and in an alloy it also counts how the atoms share the space.", "Our own script averages the atoms' charges, and gives any maximum of the density on a bond between two like atoms of a non-metal or metalloid to those atoms.", "Electrons between the atoms, as in an electride, count as an atom's unless the density has a maximum there.", "The values leave out spin–orbit coupling."], "values": {"mean_charges_e": {"Mg": 1.59, "Pd": -0.93, "Sn": 0.4}, "mean_basin_volumes_Å3": {"Mg": 6.2, "Pd": 23.0, "Sn": 23.0}}, "structure": {"cell": {"a": 7.878, "c": 16.112}, "sites": [["Mg", "6c", 0, 0, 0.1676], ["Pd", "18f", 0.0017, 0.3427, 0.4458], ["Sn", "18f", 0.0048, 0.3195, 0.6119]], "relaxed_in": "r²SCAN", "starting_structure": "a calculated one from the Alexandria database"}, "ground_state": {"method": "r²SCAN", "program": "our DFT code", "energy_above_hull_meV_per_atom": 45, "magnetic_order": "none"}, "run_times": {"this_property": ["Our DFT code, r²SCAN single point with Bader charges (14 atoms, 324 k-points): 13 s on 16 vCPUs (Intel Xeon)."]}}